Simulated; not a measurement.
{"formula": "CrNiPt6", "space_group": "P4/mmm", "property": "relaxed structure and formation energy", "method": {"name": "r²SCAN", "program": "dft", "known_error": "On magnetic metals in our tests, it missed measured formation enthalpies by 0.08 eV per atom and volumes by 2% on average. Its competing phases and elements may have used any of our builds. Put on one zero, their energies agreed within 0.13 meV per atom in nine of ten, but about one magnetic run in fifty ended in another state."}, "notes": ["A learned potential took the relaxation's first steps, and DFT finished it. No distortion of lower symmetry was looked for, except any that an order of spins or orbitals brings, so the crystal may be unstable against one.", "The values with spin–orbit coupling rest on a further run, with no atom moved and the spins started along c. All the others leave it out.", "The hull is built from a list of measured and predicted phases of these elements, in the same method. Most of those were relaxed by a learned potential and then loosely by DFT, which in a few left the potential's cell as it was.", "In our tests the cohesive energies of 22 transition metals missed by 0.4 eV per atom on average, and a compound carries its elements' errors in proportion.", "The states at the Fermi level are averaged over about 0.1 eV.", "A label such as Pt1 counts that element's sites, in the structure's order.", "The formation energy is relative to antiferromagnetic bcc Cr, ferromagnetic fcc Ni and fcc Pt.", "Our list of phases has no other structure of this formula, so none was compared.", "r²SCAN puts the magnetic metals Cr, Fe and Co too low in energy beside many of their compounds, so one that has been made can seem unstable, most of all where that element is among its competing phases. In our tests, the formation energies of CoSb, Co₂P, Zr₂Co, HfCo₂, FeGe, FeSi and Cr₃Si lay about 0.1 to 0.2 eV per atom above measured ones, but those of Pt's alloys with Cr or Fe (CrPt₃, FePt, FePt₃ and Fe₃Pt) lay about as far below.", "r²SCAN can give a metal moments that are too large, or that the real one lacks, and can choose the wrong order."], "values": {"formation_energy_eV_per_atom": -0.218, "energy_above_hull_meV_per_atom": 2, "cohesive_energy_eV_per_atom": 5.5, "band_gap_eV": 0.0, "states_at_fermi_level_per_eV_per_atom": 1.25, "unenhanced_sommerfeld_coefficient_mJ_per_K2_per_mol_of_atoms": 2.95, "density_g_per_cm3": 18.28, "volume_Å3_per_atom": 14.55, "magnetic_order": "antiferromagnetic", "kind_of_order_is_decided_in_this_method": true, "net_moment_μB_per_formula_unit": 0.0, "formation_energy_with_spin_orbit_eV_per_atom": -0.209, "band_gap_with_spin_orbit_eV": 0.0, "states_at_fermi_level_with_spin_orbit_per_eV_per_atom": 1.31, "dimensions_of_bonding": 3, "is_polar": false, "nearest_neighbours_Å": {"Ni–Pt": 2.73, "Pt–Pt": 2.73, "Cr–Pt": 2.74}, "neighbours": {"Cr": "12 Pt (4 at 2.74 and 8 at 2.75 Å) [cuboctahedron]", "Ni": "12 Pt (8 at 2.73 and 4 at 2.74 Å) [cuboctahedron]", "Pt1": "4 Cr at 2.74 Å and 8 Pt at 2.75 Å [cuboctahedron]", "Pt2": "8 Pt at 2.73 Å and 4 Ni at 2.74 Å [cuboctahedron]", "Pt3": "2 Ni at 2.73 Å, 8 Pt (2 at 2.73, 4 at 2.74 and 2 at 2.75 Å) and 2 Cr at 2.75 Å [cuboctahedron]"}, "shortest_distances_of_other_pairs_Å": {"Cr–Ni": 3.87, "Cr–Cr": 3.88, "Ni–Ni": 3.88}, "lowest_mixture_of_other_formulas": [{"formula": "CrPt5", "space_group": "Cmmm", "share_of_atoms": 0.375, "formation_energy_eV_per_atom": -0.239, "structure_is_from": "Alexandria"}, {"formula": "NiPt2", "space_group": "I4/mmm", "share_of_atoms": 0.375, "formation_energy_eV_per_atom": -0.125, "structure_is_from": "Alexandria"}, {"formula": "CrPt3", "space_group": "Pm-3m", "share_of_atoms": 0.25, "formation_energy_eV_per_atom": -0.334, "structure_is_from": "the Materials Project"}], "energy_above_that_mixture_meV_per_atom": 2}, "structure": {"cell": {"a": 3.876, "c": 7.745}, "sites": [["Cr", "1a", 0, 0, 0], ["Ni", "1b", 0, 0, 0.5], ["Pt", "1c", 0.5, 0.5, 0], ["Pt", "1d", 0.5, 0.5, 0.5], ["Pt", "4i", 0, 0.5, 0.2521]], "relaxed_in": "r²SCAN", "before_relaxation": {"source": "a calculated one from the Alexandria database", "space_group": "P4/mmm", "cell": {"a": 3.901, "c": 7.784}, "sites": [["Cr", "1a", 0, 0, 0], ["Ni", "1b", 0, 0, 0.5], ["Pt", "1c", 0.5, 0.5, 0], ["Pt", "1d", 0.5, 0.5, 0.5], ["Pt", "4i", 0, 0.5, 0.2496]]}}, "run_times": {"relaxation_and_ground_state": ["The learned potential PET-OMat, first guess at the structure, which DFT may not use (8 atoms): 19 s on 4 vCPUs (AMD EPYC).", "r²SCAN single point, 11 runs: from 12 s (8 atoms, 384 k-points, light settings) to 55 s (8 atoms, 810 k-points, spin-polarised) on 4 vCPUs (AMD EPYC), summing to 5.5 min.", "r²SCAN single point, 3 runs (16 atoms, spin-polarised): from 18 s (192 k-points, light settings) to 27 s (250 k-points, light settings) on 16 vCPUs (AMD EPYC), summing to 70 s.", "r²SCAN relaxation, 2 runs (spin-polarised, 5 steps): 13 s (8 atoms, 384 k-points) and 25 s (16 atoms, 245 k-points) on 16 vCPUs (AMD EPYC).", "r²SCAN single point with band energies (16 atoms, 392 k-points, bands at 100 k-points, spin-polarised): 37 s on 16 vCPUs (AMD EPYC).", "r²SCAN single point with density of states (16 atoms, 108 k-points, 864-point k-mesh for the density of states, spin-polarised): 23 s on 16 vCPUs (AMD EPYC).", "r²SCAN+SOC single point with density of states (16 atoms, 108 k-points, 864-point k-mesh for the density of states): 73 s on 16 vCPUs (AMD EPYC).", "Together these used 88 vCPU-minutes."]}}